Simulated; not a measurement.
{"formula": "ScWMoO6", "space_group": "P-31c", "property": "band gap and magnetic moments under pressure", "method": {"name": "r²SCAN+U (U = 3 eV on W and 2.7 eV on Mo), from cells of slightly less and more volume with the shape and atoms relaxed, at 0 K", "program": "dft", "known_error": "In our tests of r²SCAN on nine mostly stiff crystals without moments, the gap's dE/d ln V was on average 1.0 eV from the measured one and its dE/dP 7 meV per GPa, though a soft crystal's error per GPa can be many times that, and those tests say nothing of a magnet's slopes."}, "notes": ["The slopes leave out spin–orbit coupling, which can change them.", "The remaining notes are on the crystal's structure and ground state.", "The gap in r²SCAN+U may be too narrow, but a U on Mo or W can also open a gap in a crystal that is really a metal.", "r²SCAN+U can choose the wrong magnetic order, or give one to a crystal that really has none."], "structure": {"cell": {"a": 5.215, "c": 8.903}, "sites": [["Sc", "2c", "1/3", "2/3", 0.25], ["W", "2d", "2/3", "1/3", 0.25], ["Mo", "2b", 0, 0, 0], ["O", "12i", 0.0261, 0.3575, 0.6319]], "relaxed_in": "r²SCAN+U (U = 3 eV on W and 2.7 eV on Mo)", "starting_structure": "a calculated one from the Alexandria database"}, "values": {"gap_slope_with_pressure_meV_per_GPa": -17.6, "gap_slope_with_log_volume_eV": 3.07, "least_direct_gap_slope_with_log_volume_eV": 2.46, "log_moment_slope_with_log_volume": 0.28, "hydrostatic_bulk_modulus_GPa": 175}, "ground_state": {"method": "r²SCAN+U", "program": "dft", "energy_above_hull_meV_per_atom": 51, "band_gap_eV": 2.18, "band_gap_with_spin_orbit_eV": 2.03, "magnetic_order": "antiferromagnetic"}, "notes_on_the_results": {"notes": ["With 2% less and more volume (steps of 0.02 in ln V), and the shape and atoms relaxed, in the same magnetic order, the pressure changes by +3.64 and −3.35 GPa, which is a bulk modulus of 175 GPa. Each 1% of volume changes a by 0.19% and c by 0.63%.", "The r²SCAN+U gap changes by −62 meV when squeezed and by +61 meV when stretched, so dE/d ln V is 3.07 eV and dE/dP is −17.6 meV per GPa.", "The least direct gap changes by −49 meV when squeezed and by +49 meV when stretched, so its dE/d ln V is 2.46 eV and its dE/dP is −14.1 meV per GPa.", "The integral of the spin density's size, which is 0.33 μB per atom, changes by −0.56% when squeezed and by +0.55% when stretched, so d ln m/d ln V is 0.28."]}, "run_times": {"this_property": ["r²SCAN+U relaxation in a fixed cell, 5 runs (18 atoms, 245 k-points, spin-polarised): from 15 s (1 step) to 40 s (4 steps) on 16 vCPUs (AMD EPYC), summing to 2.1 min.", "r²SCAN+U single point with band energies, 3 runs (18 atoms, 245 k-points, spin-polarised): from 14 s to 16 s (both of those: bands at 35 k-points) on 16 vCPUs (AMD EPYC), summing to 44 s.", "Together these used 46 vCPU-minutes."]}}